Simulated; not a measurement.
{"formula": "Cu2Ga2SeS3", "space_group": "C2", "property": "point defect", "of": {"defect": "interstitial H"}, "method": {"name": "HSE06 supercell at one k-point, with the atoms held where r²SCAN left them after a search in PBEsol, and corrected for its size", "program": "VASP 6.6.1, with our DFT code for the band gap and the permittivities, and pydefect 0.10.1 for the correction", "known_error": "Hydrogen's levels were 0.09 eV from measured ones on average in eight semiconductors."}, "notes": ["Charges from +1 to −1 were calculated, in a supercell of 48 atoms whose images lie 10.0 Å apart. There, at one mean-value k-point, away from Γ, VASP relaxed 14 defect structures with PBEsol, and then, with r²SCAN, the best at each charge that the defect held. A relaxation stops, often at its first step in the second functional, once it is predicted to gain under 4 meV more in the first or 8 meV in the second, and that gain is counted. One that runs out of steps may have up to 50 meV left. The size correction (after Kumagai and Oba) uses a static permittivity of 9.9 to 10.7 by axis.", "Only its likeliest places were calculated, so a lower one may have been missed. Only the nearest neighbours are listed, so longer bonds may be left out.", "The remaining notes are on the crystal's structure and ground state.", "r²SCAN puts Cu's and Ag's filled d levels too high, so such a compound's gap is typically 0.6 to 1.1 eV too narrow, and can close."], "structure": {"cell": {"a": 11.926, "b": 5.38, "c": 5.397, "beta": 116.67}, "sites": [["Cu", "4c", 0.1324, 0, 0.8679], ["Ga", "4c", 0.1267, 0.4804, 0.3825], ["Se", "2a", 0, 0.7444, 0], ["S", "2b", 0, 0.2353, 0.5], ["S", "4c", 0.2498, 0.2355, 0.2522]], "relaxed_in": "r²SCAN", "starting_structure": "a calculated one from the Open Quantum Materials Database"}, "values": {"host_band_gap_eV": 1.93, "stable_charges": [1, -1], "transition_levels": [{"charges": "+1/-1", "above_valence_band_eV": 1.17, "below_conduction_band_eV": 0.76}]}, "ground_state": {"method": "r²SCAN", "program": "our DFT code", "energy_above_hull_meV_per_atom": 5, "magnetic_order": "none"}, "notes_on_the_results": {"notes": ["VASP then ran HSE06 on three of the defect's structures and on the perfect cell, with the atoms held. Those are the states that were stable in r²SCAN or might become so, and the hybrid hasn't tested any other charge. The valence-band top is the perfect cell's highest level, moved by r²SCAN's step from its k-point to the true top, and the gap of 1.9 eV is HSE06's by our DFT code.", "As the Fermi level rises through the gap, the defect's charge goes from +1 to −1. (+1/−1) lies 1.17 eV above the valence-band top and 0.76 eV below the conduction-band bottom. It takes more than one electron at once (negative U), and there the charge 0 lies 0.25 eV higher.", "Counting from the valence-band top, the study from r²SCAN's energies, in the same gap, has (+1/−1) at 1.16 eV.", "At a charge of +1, it has 1 S at 1.40 Å, and one Cu atom has moved 0.7 Å away from it. At a charge of −1, it has 2 Ga at 1.63 to 1.98 Å."]}, "run_times": {"this_property": ["Our DFT code, r²SCAN single point (8 atoms, 60 k-points): 6 s on 4 vCPUs (AMD EPYC).", "Our DFT code, HSE06 single point (8 atoms, 5×5×5 k-mesh): 72 s on 16 vCPUs (AMD EPYC).", "Our DFT code, r²SCAN single point with band energies (8 atoms, 128 k-points, bands at 4 k-points): 9 s on 4 vCPUs (AMD EPYC).", "Our DFT code, r²SCAN DFPT Γ-point phonons, permittivity and Born charges with their ground state (8 atoms, 128 k-points, 432-point k-mesh for the density and further k-points of its own for the field's response): 2.0 min on 16 vCPUs (AMD EPYC).", "pydefect, finite-size charge corrections, 21 runs: 2 to 3 s each on 4 vCPUs (AMD EPYC), summing to 49 s.", "Its runs, timed or not, include those on the perfect crystal, and the semilocal search for the defect's structures."]}}